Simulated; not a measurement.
{"formula": "SrAu6Zn6", "space_group": "Immm", "property": "electric field gradients and quadrupole couplings", "method": {"name": "r²SCAN", "program": "dft", "known_error": "These runs use's own PAW data, which differ from the ground state's."}, "notes": ["The gradients are for atoms at rest. Vzz is the tensor's principal value of largest size. A coupling is the size of eQVzz/h, for the isotope's tabulated quadrupole moment Q (Stone, IAEA, INDC(NDS)-0833, 2021). A site's number counts its element's sites in the structure's order.", "Spin–orbit coupling is left out, which can move the gradients at and beside Au. In our tests it moved some heavy elements' by next to nothing, and Bi's in Bi₂Se₃ by over half."], "caution": "Some of these results are doubtful; see the notes after them.", "structure": {"cell": {"a": 5.21, "b": 9.043, "c": 9.44}, "sites": [["Sr", "2a", 0, 0, 0], ["Au", "4g", 0, 0.3395, 0], ["Au", "4i", 0, 0, 0.3466], ["Au", "4j", 0.5, 0, 0.1888], ["Zn", "4h", 0, 0.2622, 0.5], ["Zn", "8k", 0.25, 0.25, 0.25]], "relaxed_in": "r²SCAN", "starting_structure": "a calculated one from the Alexandria database"}, "values": {"sites": {"Sr": {"Vzz_1e21_V_per_m2": -1.05, "asymmetry": 0.77, "isotope": "87Sr", "quadrupole_coupling_size_MHz": 7.76, "highest_NQR_line_MHz": 1.23}, "Au1": {"Vzz_1e21_V_per_m2": 8.95, "asymmetry": 0.23, "Vzz_axis": "along b (along its bonds to Au and Sr)", "isotope": "197Au", "quadrupole_coupling_size_MHz": 118, "highest_NQR_line_MHz": 59.7}, "Au2": {"Vzz_1e21_V_per_m2": 6.31, "asymmetry": 0.33, "Vzz_axis": "along a", "isotope": "197Au", "quadrupole_coupling_size_MHz": 83.4, "highest_NQR_line_MHz": 42.5}, "Au3": {"Vzz_1e21_V_per_m2": -14.9, "asymmetry": 0.26, "Vzz_axis": "along b", "isotope": "197Au", "quadrupole_coupling_size_MHz": 197, "highest_NQR_line_MHz": 99.8}, "Zn1": {"Vzz_1e21_V_per_m2": 1.65, "asymmetry": 0.11, "isotope": "67Zn", "quadrupole_coupling_size_MHz": 4.87, "highest_NQR_line_MHz": 1.46}, "Zn2": {"Vzz_1e21_V_per_m2": 2.37, "asymmetry": 0.78, "isotope": "67Zn", "quadrupole_coupling_size_MHz": 7.0, "highest_NQR_line_MHz": 1.92}}}, "ground_state": {"method": "r²SCAN", "program": "dft", "energy_above_hull_meV_per_atom": 30, "magnetic_order": "none"}, "notes_on_the_results": {"notes": ["By Löwdin's projections in the DFT code, Au1's d orbitals hold 9.77 electrons, and dxy + dx²−y² − (dxz + dyz)/2 − dz² is 0.00, with z along the axis of Vzz; Au2's d orbitals hold 9.78 electrons, and dxy + dx²−y² − (dxz + dyz)/2 − dz² is −0.02, with z along the axis of Vzz; Au3's d orbitals hold 9.75 electrons, and dxy + dx²−y² − (dxz + dyz)/2 − dz² is +0.03, with z along the axis of Vzz. These counts move charge from anions to cations, so they compare only between sites with like neighbours, and to about 0.03 electron. A positive imbalance makes Vzz more positive, but uneven p orbitals, which aren't counted, often outweigh it.", "The gradient at Au1, Au2 and Au3 is less sure than the known error says. Those of linear gold(I) were 11 to 38% too small, and those of square-planar gold(III) up to 1.9 mm/s off, most of all where the measured one is near zero.", "At Sr, Zn1 and Zn2, a coarser mesh of k-points may change the gradient by up to a quarter, or by 0.04 × 10²¹ V/m² where it is small."]}, "run_times": {"this_property": ["r²SCAN single point with electric field gradients (13 atoms, 864 k-points): 2.9 min on 4 vCPUs (Intel Xeon).", "r²SCAN single point with electric field gradients on a coarser k-mesh as a check (13 atoms, 500 k-points): 50 s on 4 vCPUs (Intel Xeon).", "r²SCAN single point (13 atoms, 500 k-points): 23 s on 16 vCPUs (AMD EPYC).", "Together these used 21 vCPU-minutes."]}}